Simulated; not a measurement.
{"material": "Cr₂AlC on Si(001)", "family": "metallic compounds on silicon and germanium", "design": {"semiconductor": "Si", "face": "(001)", "contact": "Cr2AlC"}, "method": "Our DFT code. The contact is strained by up to 7% to fit the semiconductor's face, in up to eight orientations. For each, the learned potential PET-MAD searches where the two crystals end and how their outer atoms lie. Cells are ranked by its interface energy plus its energy for straining 1 nm of the contact. The lowest four, of those within 0.4 J/m² of the lowest, are relaxed in r²SCAN with PAW at 480 eV. Each alternates semiconductor and contact, with no vacuum and two interfaces, which are searched separately. Unless the face is polar, its barrier is the mean of the two. The electrostatic potential in the semiconductor's middle places the bulk's HSE06 band edges against r²SCAN's Fermi level, and the result is the mean over the cells. A cell's k-mesh is shifted to leave out the zone's centre and its other high-symmetry points, so that r²SCAN's narrow gap holds the Fermi level back less. VASP supplied the edges' small steps from the k-mesh to the true extrema, and the valence edge's rise by spin–orbit coupling.", "check_against_measurements": {"summary": "This method failed its comparison with measurements on such contacts. Against published barriers of 12 compound contacts on Si and Ge, half of them sputtered nitrides and most with one reading, it was 0.30 eV off (root mean square). The difference between two contacts was 0.36 eV off, which is worse than the 0.26 eV of predicting none, and had the right sign in only 7 of 18 pairs that differ by 0.2 eV or more. Three of the nitrides, including the worst miss, had an amorphous layer at the interface, which the calculation lacks, but it fails without them too. SiGe and interface energies are unchecked. So these values are this method's, and aren't known to be a real contact's.", "properties": {}}, "no_result": "1 of its 1 cells gave no result, as their electrons didn't reach self-consistency, their distances or energies were impossible, or their runs were lost.", "run_times": ["structure search with the learned potential PET-MAD, 3 runs (245 to 307 atoms): 1,384 to 2,212 s each on 16 vCPUs (AMD EPYC)."]}